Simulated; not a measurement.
{"formula": "C17H16ClN2O2P", "space_group": "P-1", "property": "band gap", "method": {"name": "HSE06, without phonons or spin–orbit coupling, but for the values that name the coupling", "program": "dft", "known_error": ""}, "notes": ["Coordinates of k are in the reciprocal axes of the conventional cell."], "values": {"band_gap_eV": 3.66, "gap_type": "indirect", "valence_top_at": "zone-boundary point k = (0.5, 0, 0.5)", "conduction_bottom_at": "zone-boundary point k = (0, 0.5, 0.5)", "least_direct_gap_eV": 3.79, "least_direct_gap_at": "zone-boundary point k = (0.5, 0.5, 0)", "band_gap_with_spin_orbit_eV": 3.66}, "structure": {"cell": {"a": 6.846, "b": 8.45, "c": 14.235, "alpha": 83.11, "beta": 81.22, "gamma": 77.93}, "sites": [["C", "2i", 0.0138, 0.2682, 0.0146], ["C", "2i", 0.0516, 0.0894, 0.1592], ["C", "2i", 0.1271, 0.1966, 0.0871], ["C", "2i", 0.1384, 0.9454, 0.8432], ["C", "2i", 0.1568, 0.6735, 0.242], ["C", "2i", 0.1737, 0.7689, 0.9879], ["C", "2i", 0.2245, 0.5138, 0.2199], ["C", "2i", 0.2491, 0.8768, 0.9169], ["C", "2i", 0.2872, 0.7841, 0.225], ["C", "2i", 0.3057, 0.6784, 0.5559], ["C", "2i", 0.3639, 0.1703, 0.4851], ["C", "2i", 0.3754, 0.7406, 0.6257], ["C", "2i", 0.4243, 0.4623, 0.1819], ["C", "2i", 0.4013, 0.694, 0.4615], ["C", "2i", 0.4367, 0.2304, 0.5589], ["C", "2i", 0.444, 0.4294, 0.8343], ["C", "2i", 0.4874, 0.7314, 0.1863], ["H", "2i", 0.0018, 0.7126, 0.2733], ["H", "2i", 0.0715, 0.3531, 0.9595], ["H", "2i", 0.1232, 0.4284, 0.2327], ["H", "2i", 0.1267, 0.0807, 0.5645], ["H", "2i", 0.1577, 0.0596, 0.4421], ["H", "2i", 0.2013, 0.0252, 0.7865], ["H", "2i", 0.2612, 0.7135, 0.0448], ["H", "2i", 0.2739, 0.2246, 0.0887], ["H", "2i", 0.3061, 0.7377, 0.6992], ["H", "2i", 0.288, 0.4715, 0.8631], ["H", "2i", 0.3629, 0.2152, 0.6314], ["H", "2i", 0.3455, 0.6477, 0.4052], ["H", "2i", 0.3954, 0.9065, 0.9178], ["H", "2i", 0.4168, 0.1398, 0.3377], ["H", "2i", 0.4114, 0.1829, 0.8273], ["H", "2i", 0.477, 0.337, 0.1663], ["P", "2i", 0.1958, 0.9925, 0.2539], ["O", "2i", 0.0548, 0.99, 0.3464], ["O", "2i", 0.3762, 0.0715, 0.2497], ["N", "2i", 0.2087, 0.0955, 0.4988], ["N", "2i", 0.4628, 0.1883, 0.3954], ["Cl", "2i", 0.1032, 0.5824, 0.5847]], "relaxed_in": "r²SCAN+rVV10", "starting_structure": "a measured one from the Crystallography Open Database"}, "ground_state": {"method": "r²SCAN+rVV10", "program": "dft", "energy_above_hull_meV_per_atom": 205, "band_gap_eV": 2.85, "magnetic_order": "none"}, "notes_on_the_results": {"notes": ["Spin–orbit coupling doesn't change the gap in r²SCAN on this structure, and so is taken not to change HSE06's."]}, "run_times": {"this_property": ["HSE06 single point with band energies (78 atoms, 12 k-points, bands at 6 k-points): 48 s on 32 vCPUs (Intel Xeon).", "r²SCAN single point, 2 runs (78 atoms): 13 s (18 k-points) and 43 s (60 k-points) on 16 vCPUs (Intel Xeon).", "r²SCAN single point with band energies, 2 runs (78 atoms, 18 k-points): 27 s (bands at 60 k-points) and 38 s (bands at 51 k-points) on 16 vCPUs.", "r²SCAN+SOC single point with band energies (78 atoms, 18 k-points, with a search for the band edges over many further k-points): 62 s on 16 vCPUs (Intel Xeon).", "Together these used 74 vCPU-minutes.", "Of these, the runs added for a study of the band edges with spin–orbit coupling (methods run: r²SCAN, r²SCAN+SOC) used 49 vCPU-minutes.", "A calculation may also rest on runs that weren't added for it."]}}